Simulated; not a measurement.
{"formula": "CoPt2Zn", "space_group": "P4/mmm", "property": "magnetic ground state among collinear orders", "method": {"name": "r²SCAN", "program": "dft", "known_error": "On metals of V to Ni other than oxides and halides in our tests, it told rightly whether a magnet has a net moment or is an antiferromagnet in 82 of 96, made strong magnets' net moments 14% too large on average, and gave moments to 13 of 22 that have no magnetic order. Its competing phases and elements may have used any of our builds. Put on one zero, their energies agreed within 0.13 meV per atom in nine of ten, but about one magnetic run in fifty ended in another state."}, "notes": ["The moments are spins alone, and a site's is that within a sphere whose radius is about 0.4 of its atom's shortest bond.", "The values with spin–orbit coupling rest on a further run, with no atom moved and the spins started along c. All the others leave it out.", "Moments that are too large can reverse the polarisation's sign, as they do in iron.", "r²SCAN puts the magnetic metals Cr, Fe and Co too low in energy beside many of their compounds, so one that has been made can seem unstable, most of all where that element is among its competing phases.", "In our tests r²SCAN made most magnetic metals' net moments too large, a few by over half. A weak moment can be several times too large, and even a large one may not be real."], "caution": "Some of these results are doubtful; see the notes after them.", "structure": {"cell": {"a": 2.777, "c": 7.171}, "sites": [["Co", "1a", 0, 0, 0], ["Pt", "2h", 0.5, 0.5, 0.2475], ["Zn", "1b", 0, 0, 0.5]], "relaxed_in": "r²SCAN", "starting_structure": "a calculated one from the Alexandria database"}, "values": {"magnetic_order": "ferromagnetic", "kind_of_order_is_decided_in_this_method": true, "net_moment_μB_per_formula_unit": 2.49, "magnetisation_T": 0.53, "site_moments_μB": {"Co": 2.24, "Pt": 0.19}, "spin_polarisation_at_fermi_level_percent": -25, "with_spin_orbit": {"sizes_of_spin_moments_μB": {"Co": 2.23, "Pt": 0.19}, "net_spin_moment_μB_per_formula_unit": 2.49}, "without_it_on_the_same_k_points": {"sizes_of_spin_moments_μB": {"Co": 2.24, "Pt": 0.19}, "net_spin_moment_μB_per_formula_unit": 2.49}, "list_of_orders": [{"order": "parallel spins", "energy_meV_per_magnetic_atom": 0}, {"order": "spins opposed in none of the Co–Co pairs at 2.77 Å and half at 7.20 Å", "energy_meV_per_magnetic_atom": 9.1}, {"order": "spins opposed in none of the Co–Co pairs at 2.77 Å and all at 7.20 Å", "energy_meV_per_magnetic_atom": 19.9}]}, "ground_state": {"method": "r²SCAN", "program": "dft", "energy_above_hull_meV_per_atom": 11}, "notes_on_the_results": {"notes": ["By their coarse meshes of k-points, the list's energies can be several meV off.", "The polarisation is averaged over about 0.1 eV, and is negative since it favours the minority spin.", "This is the lowest state found from 11 collinear starts. The list's distances and energies, per Co, are from rougher runs with fewer k-points, on the structure relaxed from parallel spins. With the two compared states relaxed and with the full k-points, the best other state of short period (spins opposed in none of the pairs at 2.77 Å and all at 7.20 Å) lies 25 meV per Co higher. An order that turns over less often, as with two layers up and two down, or unevenly, as with one spin in four, lies closer to parallel spins, at +12.1 meV per Co with the full k-points, but isn't counted as the best other state. The list leaves out further, higher states.", "The search for the ground state has two passes, and its times and messages cover both. That descent is used where it ends clearly lower. The competing phases had no such descent, so a magnetic one may have a lower state too, which would raise the crystal against it. Other runs, those with parallel spins too, may have ended in higher fillings of the orbitals with no warning, so the differences between the magnetic orders can be off either way.", "The filling of the orbitals can lower the symmetry, and so split sites and k-points that would be equivalent. The space group, polarity and names of k-points here are those of the structure with any slight distortion averaged out."]}}